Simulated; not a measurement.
{"formula": "Sr2NiSbO6", "space_group": "C2/m", "property": "Bader charges", "method": {"name": "r²SCAN+U (U = 2.4 eV on Ni), with Bader's analysis of the density", "program": "our DFT code", "known_error": "In our tests on over 100 crystals, our DFT code's and VASP's mean charges of an element differed by 0.01 e in the median, and by about 0.3 e at most, in perchlorates, where our DFT code's match a calculation with all the electrons."}, "notes": ["A Bader charge is not an oxidation state: in a salt it's usually smaller, and in an alloy it also counts how the atoms share the space.", "Our own script averages the atoms' charges, and gives any maximum of the density on a bond between two like atoms of a non-metal or metalloid to those atoms.", "Electrons between the atoms, as in an electride, count as an atom's unless the density has a maximum there.", "The values leave out spin–orbit coupling.", "The remaining notes are on the crystal's structure and ground state.", "r²SCAN+U can choose the wrong magnetic order, or give one to a crystal that really has none.", "With a U, an order of the d orbitals can distort a crystal far more than it really does."], "caution": "The crystal's structure or ground state is in some doubt; see the notes after the results.", "structure": {"cell": {"a": 9.695, "b": 5.475, "c": 5.525, "beta": 123.66}, "sites": [["Sr", "4i", 0.2525, 0, 0.7598], ["Ni", "2a", 0, 0, 0], ["Sb", "2d", 0, 0.5, 0.5], ["O", "4i", 0.2602, 0, 0.3102], ["O", "8j", 0.0299, 0.2466, 0.7842]], "relaxed_in": "r²SCAN+U (U = 2.4 eV on Ni)", "starting_structure": "a calculated one from the Open Quantum Materials Database"}, "values": {"mean_charges_e": {"Sr": 1.63, "Ni": 1.51, "Sb": 3.04, "O": -1.3}, "mean_basin_volumes_Å3": {"Sr": 15.5, "Ni": 7.7, "Sb": 8.6, "O": 12.5}}, "ground_state": {"method": "r²SCAN+U", "program": "our DFT code", "energy_above_hull_meV_per_atom": 41, "magnetic_order": "ferromagnetic"}, "notes_on_the_results": {"notes": ["The remaining notes are on the crystal's structure and ground state.", "The crystal's relaxation began in space group Fm-3m with 10 atoms in the primitive cell, and didn't keep that symmetry.", "The crystal comes out as a metal with its U, which suits insulators: a U favours moments, and an order of charges or orbitals that would open a gap can be missed."]}, "run_times": {"this_property": ["Our DFT code, r²SCAN+U single point with Bader charges (10 atoms, 800 k-points, spin-polarised): 56 s on 16 vCPUs (AMD EPYC)."]}}